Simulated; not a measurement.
{"formula": "Si", "space_group": "Fd-3m", "property": "a dopant's or impurity's charge states, levels and formation energy", "of": {"defect": "Pb on Si's site"}, "series": ["Guests on Si's site in Si (Fd-3m)", "Pb on Si's site in different crystals"], "results": {"r²SCAN": {"method": {"name": "r²SCAN supercell at one k-point, searched from several starting structures in PBEsol, corrected for its size, and set against HSE06's band edges, with the energies of the states that are stable or nearly so from a larger supercell of 128 atoms at four k-points", "program": "VASP 6.6.1 for the supercells and the alignment of the band edges, and our DFT code for the host's permittivities, gap in HSE06 and competing phases, with our own scripts for the search, the relaxations and the size correction", "known_error": "As it's run here, against 16 measured levels of s and p elements on a site (12 in Si or Ge), this method was 0.09 eV off on average, or 7% of the gap (34% at worst), where guessing mid-gap is 31% off. That passed our mark. It gave no value for 2 more. The tests of the method as it's run here weren't blind: the calculation, and our rules for which values count, were refined after results on those cases had been seen, though nothing was fitted to them. Formation energies were checked only for 8 interstitial 3d metals in Si, and were 0.43 eV (16%) from measured ones on average, and mostly too low.", "formation_energies": "They are VASP's, all raised by 0.03 eV, which is our DFT code's difference from it on single points at a charge of 0, each with its own elements. That is because VASP's PAW files here are lighter."}, "values": {"host_band_gap_in_HSE06_eV": 1.14, "stable_charges": [0], "transition_levels": [], "formation_energy_with_fermi_level_at_valence_band_top_eV": {"+1": 1.49, "0": 1.4}, "formation_energy_with_fermi_level_in_mid_gap_eV": 1.4, "growth_for_these_energies": {"favours_the_defect": "most", "chemical_potentials_from_elements_at_0_K_eV": {"Pb": 0.0, "Si": 0.0}, "in_equilibrium_with": ["elemental Pb"]}}, "bader_charges": {"method": "Bader's partition of r²SCAN's density in our DFT code, on VASP's structures and spins, in units of e. They are usually much smaller than formal charges.", "doubt": "For this defect, or for many in silicon, our DFT code warned of the partition, or left some electrons in basins without a nucleus. So all these charges may be far off.", "by_the_cell's_charge": {"0": {"guest": -0.19, "atom_that_it_replaces": 0.0, "nearest_neighbours": [{"element": "Si", "count": 4, "mean_charge": -0.02, "in_the_perfect_crystal": 0.0}]}}}, "second_code": {"method": "Our DFT code repeated the stable states in r²SCAN as single points on VASP's structures and spins, with its own PAW files and its own energies of the elements. It then searched each for a lower electronic state, with the spin free and the atoms held. The structures, the band edges, any change in a larger supercell and any hydrogen-like estimate are taken from the first calculation, so those aren't checked.", "formation_energy_from_the_elements_in_mid_gap": {"VASP_eV": 1.36, "dft_eV": 1.4, "difference_as_percent": 2.4}, "search_by_charge": {"0": "It found no state more than 0.05 eV lower."}}}, "HSE06": {"method": {"name": "HSE06 supercell at one k-point, with the atoms relaxed from where r²SCAN left them after a search in PBEsol, and corrected for its size, with r²SCAN's changes of energy in a larger supercell of 128 atoms at four k-points", "program": "Our DFT code, after the semilocal runs in VASP 6.6.1, with our own scripts for the search, the relaxations and the size correction", "known_error": "As it's run here, against 18 measured levels of s and p elements on a site (13 in Si or Ge), this method was 0.08 eV off on average, or 9% of the gap (36% at worst), and mostly too high, where guessing mid-gap is 32% off. That passed our mark. The tests of the method as it's run here weren't blind: the calculation, and our rules for which values count, were refined after results on those cases had been seen, though nothing was fitted to them."}, "values": {"host_band_gap_eV": 1.14, "stable_charges": [0], "transition_levels": []}}, "DD-RSH-CAM": {"method": {"name": "DD-RSH-CAM supercell at one k-point, with the atoms relaxed from where r²SCAN left them after a search in PBEsol, and corrected for its size, with r²SCAN's changes of energy in a larger supercell of 128 atoms at four k-points", "program": "Our DFT code, after the semilocal runs in VASP 6.6.1, with our own scripts for the search, the relaxations and the size correction", "known_error": "As it's run here, against 16 measured levels of s and p elements on a site (13 in Si or Ge), this method was 0.10 eV off on average, or 10% of the gap (42% at worst), and mostly too high, where guessing mid-gap is 31% off. That passed our mark. It gave no value for 2 more. The tests of the method as it's run here weren't blind: the calculation, and our rules for which values count, were refined after results on those cases had been seen, though nothing was fitted to them."}, "values": {"host_band_gap_eV": 1.09, "stable_charges": [0], "further_charges_may_be_stable": true, "transition_levels": []}}}, "agreement": "The functionals r²SCAN, HSE06 and DD-RSH-CAM agree that this defect stays neutral, with no donor or acceptor level. Further charges may be stable in DD-RSH-CAM. These results aren't independent: the hybrids start from r²SCAN's structures and spins, or from each other's, and try no other charge, and r²SCAN takes HSE06's band edges.", "formation_energy_from_the_elements_in_mid_gap": {"about": "The guest comes from its element at 0 K, and any atom that it replaces returns to its own, so no compound limits their chemical potentials. The Fermi level is in the middle of HSE06's gap, and each method has its own lowest charge there. The elements have r²SCAN's structures and magnetic orders in each method, but for weak moments and moves worth under 0.05 eV, and any change that r²SCAN found in a larger supercell is added in each. Unless it's noted otherwise, the r²SCAN and rev-vdW-DF2 values are VASP's, shifted by our DFT code's difference from it on single points in r²SCAN. The HSE06 value comes from the same code and supercells as its levels, with no dispersion forces. The rev-vdW-DF2 value comes from single points in VASP on r²SCAN's structures and spins, at each charge within 0.5 eV of the lowest in r²SCAN. HSE06's and rev-vdW-DF2's formation energies haven't been checked against measurements.", "r²SCAN": {"program": "VASP, shifted towards our DFT code", "charge": 0, "energy_eV": 1.4}, "HSE06": {"program": "our DFT code", "charge": 0, "energy_eV": 1.4, "by_charge_with_fermi_level_at_valence_band_top_eV": {"0": 1.4}}, "rev-vdW-DF2": {"program": "VASP, shifted towards our DFT code", "charge": 0, "energy_eV": 1.61}, "agreement": {"on_the_sign": "they agree", "spread_eV": 0.21, "spread_as_percent_of_the_mean_size": 14}}, "explaining_quantities": {"about": "These are for the first supercell, and the charges that came out stable, except those whose energy is only an estimate. Each functional relaxes from the last one's structure, and stops once it's predicted to gain under 8 meV more (16 in r²SCAN, after its first step), so distances may be a few hundredths of an Å off its own minimum, or still the last one's. One k-point can split bonds that should be equal, by as much as 6% for a soft centre in a narrow gap, and so a splitting of that size doesn't show a real distortion. A guest's move off its site may be false too. Orbitals are Kohn–Sham ones at the supercell's one k-point, which misses the band edges, and count from that functional's own valence-band top with no correction for the cell's charge, so they aren't transition levels. The nearest atoms needn't all be bonded.", "host_band_edges_on_r²SCAN's_structure_with_the_mean_potentials_aligned": {"r²SCAN": {"valence_band_top_eV": 0.0, "conduction_band_bottom_eV": 0.79}, "HSE06": {"valence_band_top_eV": -0.26, "conduction_band_bottom_eV": 0.88}}, "host_static_permittivity_in_r²SCAN_principal_values": [11.7, 11.7, 11.7], "r²SCAN": {"moments_and_shares": "within VASP's atomic spheres", "nearest_atoms_of_the_replaced_atom_Å": {"Si": [2.35, 2.35, 2.36, 2.36]}, "by_charge": {"0": {"nearest_atoms_Å": {"Si": [2.54, 2.54, 2.54, 2.54]}, "guest_off_its_site_Å": 0.04, "largest_move_of_a_host_atom_Å": 0.21, "the_cell's_moment_μB": 0, "highest_filled_orbital": {"eV": -0.07, "percent_on_the_guest": 8}, "lowest_empty_orbital": {"eV": 1.17, "percent_on_the_guest": 3}}}}, "HSE06": {"moments_and_shares": "Hirshfeld's and Voronoi's, in our DFT code", "nearest_atoms_of_the_replaced_atom_Å": {"Si": [2.35, 2.35, 2.36, 2.36]}, "by_charge": {"0": {"nearest_atoms_Å": {"Si": [2.56, 2.56, 2.57, 2.57]}, "guest_off_its_site_Å": 0.04, "largest_move_of_a_host_atom_Å": 0.23, "the_cell's_moment_μB": 0, "highest_filled_orbital": {"eV": -0.12, "percent_on_the_guest": 6}, "lowest_empty_orbital": {"eV": 1.54, "percent_on_the_guest": 1}}}}, "DD-RSH-CAM": {"moments_and_shares": "Hirshfeld's and Voronoi's, in our DFT code", "nearest_atoms_of_the_replaced_atom_Å": {"Si": [2.35, 2.35, 2.36, 2.36]}, "by_charge": {"+1": {"is_settled": false, "nearest_atoms_Å": {"Si": [2.57, 2.57, 2.6, 2.6]}, "guest_off_its_site_Å": 0.06, "largest_move_of_a_host_atom_Å": 0.25, "the_cell's_moment_μB": 1, "moment_on_the_guest_μB": 0.09, "highest_filled_orbital": {"eV": -0.11, "percent_on_the_guest": 5}, "lowest_empty_orbital": {"eV": 0.35, "percent_on_the_guest": 8}}, "0": {"nearest_atoms_Å": {"Si": [2.55, 2.55, 2.56, 2.56]}, "guest_off_its_site_Å": 0.04, "largest_move_of_a_host_atom_Å": 0.23, "the_cell's_moment_μB": 0, "highest_filled_orbital": {"eV": -0.11, "percent_on_the_guest": 6}, "lowest_empty_orbital": {"eV": 1.48, "percent_on_the_guest": 1}}}}}, "structure": {"host": {"relaxed_in": "r²SCAN", "relaxed_by": "our DFT code", "origin_choice": 2, "cell": {"a": 5.444}, "sites": [["Si", "8a", 0.125, 0.125, 0.125]], "starting_structure": "a measured one from the Crystallography Open Database"}, "defect_in_r²SCAN": {"supercell_vectors_Å": [[8.167, -8.167, 0.0], [8.167, 0.0, 8.167], [0.0, -8.167, 8.167]], "the_16_nearest_atoms_from_the_guest_by_charge_Å": {"0": [["Si", -1.46, 1.44, 1.49], ["Si", 1.44, -1.46, 1.49], ["Si", 1.48, 1.48, -1.44], ["Si", -1.49, -1.49, -1.43], ["Si", 0.0, 2.74, -2.7], ["Si", 2.74, 0.0, -2.7], ["Si", -2.75, -0.01, -2.7], ["Si", -0.02, -2.75, -2.7], ["Si", 2.74, 2.74, 0.05], ["Si", -2.75, 2.73, 0.05], ["Si", 2.74, -2.75, 0.05], ["Si", -2.75, -2.75, 0.05], ["Si", -0.01, 2.73, 2.78], ["Si", 2.73, 0.0, 2.78], ["Si", -0.01, -2.74, 2.78], ["Si", -2.74, -0.01, 2.78]]}}}, "notes": {"on all the methods": ["Charges from +2 to −2 were calculated, in a supercell of 54 atoms whose images lie 11.5 Å apart. There, at one mean-value k-point, away from Γ, VASP relaxed 24 defect structures with PBEsol, and then, with r²SCAN, the best at each charge that the defect held. A relaxation stops, often at its first step in the second functional, once it is predicted to gain under 4 meV more in the first or 8 meV in the second (16 after its first step), and that gain is counted. One that runs out of steps may have up to 50 meV left. The size correction (after Kumagai and Oba) uses a static permittivity of 11.7. Of the structures in PBEsol, 8 began from random distortions, at charges of +1 and 0. Where PBEsol left other forms near the best there, the lowest few were relaxed in r²SCAN too. That stage found no clearly lower state that is counted.", "Spin–orbit coupling is left out, and could move a level in the 6p shell of Pb by half an eV or more, though hardly one in its 6s shell.", "Only the nearest neighbours are listed, so longer bonds may be left out.", "Every value leaves out spin–orbit coupling, which in r²SCAN narrows the host's gap by 0.02 eV (2%).", "The host was relaxed with its symmetry kept. On a coarser k-mesh that both codes took, VASP's gap with the supercell's PAW files differs from our DFT code's in HSE06 by +0.010 eV (+0.9%), and in DD-RSH-CAM by +0.034 eV (+3.1%).", "DD-RSH-CAM's share of exact exchange comes from the electronic permittivity in r²SCAN, and wasn't made self-consistent. Fitted to the screening in the random-phase approximation on r²SCAN's bands, its inverse range is 1.23 Å⁻¹.", "The search can still miss a lower structure. In 91 settled defects of a random sample, twelve further random starting structures at each charge that they held lowered the least energy at some Fermi level by over 0.1 eV in 11, in r²SCAN's first supercell. The median of those falls was 0.4 eV (17% of the gap), and the largest 1.9 eV. Counting unstable charges too, 27 of 424 states fell by over 0.1 eV. This record's values include no such further random structures.", "To scale any error here, 0.1 eV is 8.8% of this crystal's gap in HSE06. The tests and other runs of ours that the methods' notes cite mostly used earlier builds of the programs."], "on r²SCAN": ["Aligned by the mean electrostatic potential, HSE06's valence-band top lies 0.26 eV below r²SCAN's, and its conduction-band bottom 0.09 eV above r²SCAN's, whose gap is 0.79 eV with the supercell's settings. Unless it is said below, a deep level stays put while those edges move, so its depth changes by that edge's shift.", "With r²SCAN, VASP also relaxed the states that are stable or nearly so in a larger supercell, of 128 atoms whose images lie 15.4 Å apart, and corrected them likewise. That changed their energies by −0.10 eV at +1 and −0.09 eV at 0. In that cell they and the perfect crystal were last relaxed with four k-points in place of one, which by itself changed their energies by up to 0.01 eV, except that a state with a trapped or a widely spread carrier kept one, and takes that change from a state without it. The results include those changes, while the structures are the first cell's. Any other charge takes the change of the nearest one that was repeated. Counting from the valence-band top, the first cell alone gave no level in the gap.", "The defect is neutral at every Fermi level, with no level in the gap. No positive state was found to be stable in the gap (though the crossing (+1/0) lies only 0.09 eV inside the valence band).", "At a charge of 0, it has 4 Si at 2.54 Å, where Si had 4 Si at 2.36 Å.", "At a charge of +1, where it isn't stable, the last carriers may be the band's own, which only so small a cell holds near the defect.", "The chemical potentials rest on energies at 0 K in r²SCAN, by our DFT code, of the elements, the host and any competing phases, each relaxed within its symmetry and searched for lower magnetic states in small cells. Those phases were picked from lists of known and predicted crystals by earlier calculations and learned potentials' estimates, so one may have been missed. Unmeasured cells that seem to be only the host with a little of the guest weren't counted."], "on HSE06": ["Our DFT code then relaxed the perfect cell and two of the defect's structures in HSE06, on the same lattice. The perfect cell's atoms hardly moved. The valence-band top is the perfect cell's highest level, moved by HSE06's step from its k-point to the true top, and the gap of 1.1 eV is HSE06's by our DFT code.", "At each structure's end our DFT code searched for a lower electronic state, with the net spin free. The atoms were held in that search, so it can miss a state that is lower only once they have moved. For the states that count it found none more than 0.03 eV lower.", "With r²SCAN, VASP also relaxed the states that are stable or nearly so in a larger supercell, of 128 atoms whose images lie 15.4 Å apart, and corrected them likewise. That changed their energies by −0.10 eV at +1 and −0.09 eV at 0. In that cell they and the perfect crystal were last relaxed with four k-points in place of one, which by itself changed their energies by up to 0.01 eV, except that a state with a trapped or a widely spread carrier kept one, and takes that change from a state without it. HSE06 wasn't run in that cell, and its energies at those charges are given the same changes. Any other charge takes the change of the nearest one that was repeated.", "The defect is neutral at every Fermi level, with no level found in the gap. No positive state was found to be stable in the gap (though the crossing (+1/0) lies only 0.05 eV inside the valence band). No negative state was found to be stable in the gap.", "Counting from the valence-band top, the study from r²SCAN's energies, in the same gap, has no level in the gap.", "At a charge of 0, it has 4 Si at 2.56 Å, where Si had 4 Si at 2.36 Å.", "The defect's own relaxation in HSE06 gained 0.01 eV at +1 and 0.01 eV at 0."], "on DD-RSH-CAM": ["Our DFT code then relaxed the perfect cell and two of the defect's structures in DD-RSH-CAM, on the same lattice. The perfect cell's atoms hardly moved. The valence-band top is the perfect cell's highest level, moved by DD-RSH-CAM's step from its k-point to the true top, and the gap of 1.1 eV is DD-RSH-CAM's by our DFT code. DD-RSH-CAM's share of exact exchange falls from 100% at short range to 8% at long range, which is the inverse of the crystal's electronic permittivity, and is half way between at 0.4 Å.", "A carrier is widely spread in the hybrid. In so small a cell such a hole's exchange with itself and the size correction tend to make its level too deep, and it may really be shallow. The levels beside a charge of +1 aren't settled.", "A charge of +1 isn't counted, since its last carriers are probably the band's own, which only so small a cell holds near the defect.", "At each structure's end our DFT code searched for a lower electronic state, with the net spin free. The atoms were held in that search, so it can miss a state that is lower only once they have moved. For the states that count it found none more than 0.03 eV lower.", "With r²SCAN, VASP also relaxed the states that are stable or nearly so in a larger supercell, of 128 atoms whose images lie 15.4 Å apart, and corrected them likewise. That changed their energies by −0.10 eV at +1 and −0.09 eV at 0. In that cell they and the perfect crystal were last relaxed with four k-points in place of one, which by itself changed their energies by up to 0.01 eV, except that a state with a trapped or a widely spread carrier kept one, and takes that change from a state without it. DD-RSH-CAM wasn't run in that cell, and its energies at those charges are given the same changes. Any other charge takes the change of the nearest one that was repeated.", "As the Fermi level rises through the gap, the defect's charge seems to go from +1 to 0. (+1/0) isn't settled, and came out 0.02 eV above the valence-band top and 1.07 eV below the conduction-band bottom. No negative state was found to be stable in the gap.", "Counting from the valence-band top, the study from r²SCAN's energies, in HSE06's gap of 1.1 eV, has no level in the gap.", "At a charge of 0, it has 4 Si at 2.56 Å, where Si had 4 Si at 2.36 Å. At a charge of +1, with one unpaired electron and 38% of the atoms' spin on one Pb and five Si, it has 4 Si at 2.57 to 2.60 Å, where Si had 4 Si at 2.36 Å.", "The defect's own relaxation in DD-RSH-CAM gained 0.01 eV at +1 and 0.01 eV at 0. At a charge of +1 a carrier has a wide orbital, which in so small a cell gains up to 0.16 eV too much by exchange with itself, so it may be bound that much less."]}, "run_times": ["HSE06 single point, with a search for lower states, in our DFT code (54 atoms): 11 s on one H100.", "HSE06 relaxation, with a search for lower states, in our DFT code (54 atoms): 17 s on one H200.", "HSE06 band edges of the host in our DFT code (2 atoms): 4 s on 16 vCPUs (AMD EPYC).", "HSE06 relaxation, with a search for lower states, in our DFT code, 2 runs (54 atoms): 110 to 226 s each on 8 vCPUs (Intel Xeon).", "DD-RSH-CAM single point, with a search for lower states, in our DFT code (54 atoms): 16 s on one H100.", "DD-RSH-CAM relaxation, with a search for lower states, in our DFT code (54 atoms): 11 s on one H100.", "DD-RSH-CAM band edges of the host in our DFT code (2 atoms): 5 s on 16 vCPUs (AMD EPYC).", "DD-RSH-CAM relaxation, with a search for lower states, in our DFT code, 2 runs (54 atoms): 150 to 255 s each on 8 vCPUs (AMD EPYC).", "HSE06 single point of a reference in our DFT code, 2 runs (1 to 2 atoms): 7 to 15 s each on 8 vCPUs (AMD EPYC).", "r²SCAN single point, with a search for lower states, in our DFT code, 2 runs (54 atoms): 35 s each on 8 vCPUs (AMD EPYC).", "r²SCAN single point of a reference in our DFT code, 2 runs (1 to 2 atoms): 2 to 6 s each on 8 vCPUs (AMD EPYC)."]}